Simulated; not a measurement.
{"subject": "Diffusion of one Cr adatom on bare monoclinic ZrO₂(-111)", "series": ["Adatoms on bare monoclinic ZrO₂(-111), in which the adatom changes", "Cr adatoms on bare faces of compounds and semiconductors, in which the substrate changes"], "substrate": "The cell has Zr₃₆O₇₂ and one adatom, in 11.97 × 12.18 Å at 114°, and is 24.3 Å high. The slab was cut from the bulk crystal, with 3 trilayers, of which the lowest is held. Its back is bare. Its lattice constants are r²SCAN+rVV10's. The clean slab was relaxed in each semilocal method, also from one random shake, which found nothing lower by over 0.02 eV.", "method": {"r²SCAN+rVV10": "Plane-wave PAW in the DFT code, with a cutoff of 570 eV (the middle of a smooth one), 2 × 2 k-points centred on Γ, Gaussian smearing of 0.01 eV extrapolated to zero, and a dipole correction. Spin is collinear, with a free moment. Each site and saddle is converged to 0.03 eV/Å on DFT's own forces, and each saddle's DFT curvature along its path is negative or nearly zero, unless a doubt says otherwise. Forces had an SCF tolerance of 1e-6 eV an atom, which is looser than the default. Each energy had the default, and the program's search for lower electronic states.", "rev-vdW-DF2": "Converged in the same way in the same cell, with a cutoff of 510 eV. Its points began at r²SCAN+rVV10's, and it had no search of its own for other sites or paths.", "PBEsol": "Converged in the same way in the same cell, with a cutoff of 510 eV. Its points began at r²SCAN+rVV10's, and it had no search of its own for other sites or paths.", "HSE06+D3(BJ)": "Single points on r²SCAN+rVV10's structures, at 510 eV, with the search for lower electronic states. D3 has its published weights, under which its coefficients can jump along a path, so the barriers are HSE06's without it. Only each route's highest saddle was repeated.", "search": "The learned potential PET-OMat-S v1.0.0, corrected to this case's 219 r²SCAN+rVV10 points, proposed the structures. From 30 unlike places it found 13 sites and traced 13 paths between sites. Exchange with the surface's atoms isn't covered. Every energy here is DFT's, but which sites a saddle joins, and the stability of each point in other directions, rest on that corrected potential. Its last rounds also let routes stop at minima beneath the surface that lie above the lowest site, and those then count among its sites.", "left_out": "The energies have no zero-point or thermal part, and no spin–orbit coupling. The cell is neutral, and the surface has no defects but those named."}, "known_errors": ["Against 87 measured barriers on flat faces, mostly of metals, r²SCAN+rVV10's median error is 26% (0.08 eV), more often too high than too low, which misses our mark of 20%. Between cases that share an adatom or a substrate and differ by over 0.1 eV, it has the right order in 169 of 186 pairs, with a mean error of 47% of the mean difference. The measurements have errors too, and those of different laboratories sometimes differ severalfold. Only 9 of them aren't on metals (Ge(001), Si(001), TiO2(110), graphene), and there the median error is 31% (0.09 eV), or 26% in PBEsol.", "Against 26 measured adsorption energies of metal atoms, nearly all on metals, r²SCAN+rVV10's median error is 26% (0.53 eV; always guessing the measured median gives 15%), and it binds too strongly in 21. That misses our mark of 10%.", "A harder search from other starts, begun on another potential, was made for 19 random cases of this sort (4 slower ones, on the less symmetric faces above all, had not ended, and may do worse). It changed 1 of 18 barriers by over 0.03 eV (+0.12 eV), and 3 more had a value in only one of the searches. Rearranged structures are only met by chance, and it met one over 0.1 eV below the usual search's lowest in 4 of those cases. In one its lowest site was 0.1 eV (3%) lower.", "Thicker or wider slabs of this sort weren't tried with an adatom."], "meanings": "An adsorption energy is from the clean slab and the free atom, and is negative where the atom binds. A barrier for hopping is the highest saddle on the lowest route that was found from the adatom's lowest site to a copy of it, less that site's energy. A structure counts as rearranged, and not as a site, if an atom of the slab has left its place, or if the adatom lies over 2 Å below where it would touch the slab from above (by covalent radii).", "doubts": ["Some of these results are doubtful; see the notes after them."], "energies_eV": {"barrier for hopping, in the easiest direction": {"r²SCAN+rVV10": 0.685, "rev-vdW-DF2": 0.873, "PBEsol": 1.197, "HSE06": 0.618}, "adsorption energy": {"r²SCAN+rVV10": -1.342, "rev-vdW-DF2": -1.465, "PBEsol": -1.772, "HSE06+D3(BJ)": -1.299}}, "not_found": ["r²SCAN+rVV10 has no barrier for hopping in any other direction, as it didn't converge on a saddle at the top of the path."], "agreement_between_methods": ["The barrier for hopping spans 0.579 eV among these 4 methods, or 69% of their mean size.", "The adsorption energy spans 0.473 eV among these 4 methods, or 32% of their mean size.", "They agree on the sign of each energy that more than one of them gives."], "rates_per_second": {"about": "At 25, 100, 250 and 400 °C, for crossing one copy of that saddle from the site that its barrier counts from, by transition-state theory with no tunnelling or recrossing. Every method takes r²SCAN+rVV10's prefactors, which treat the adatom alone, on a held slab, as a quantum harmonic oscillator. The prefactors haven't been checked against measurements, and an error of 0.1 eV in a barrier changes a rate 49-fold at 25 °C and 5.6-fold at 400 °C.", "hopping, in the easiest direction": {"prefactor": "5.2e13, 5.0e13, 4.8e13, 4.7e13 (from vibrations of 5.2, 6.6 and 8.2 THz at the site, and 2.0 and 3.1 THz across the saddle)", "r²SCAN+rVV10": "1.4e2, 2.8e4, 1.2e7, 3.5e8", "rev-vdW-DF2": "9.2e-2, 8.1e1, 1.9e5, 1.4e7", "PBEsol": "3.1e-7, 3.4e-3, 1.4e2, 5.1e4", "HSE06": "1.9e3, 2.2e5, 5.3e7, 1.1e9", "fastest_over_slowest": "6.1e9, 6.6e7, 3.8e5, 2.2e4"}}, "routes_in_r²SCAN+rVV10": {"barrier for hopping, in the easiest direction": "On the corrected potential the route has 8 moves, of 1.0, 0.8, 3.8, 1.4, 2.5, 1.3, 0.8 and 1.0 Å, and advances by (-0.7, -7.4) Å."}, "sites_and_saddles_in_r²SCAN+rVV10": {"lowest site": {"nearest_neighbours_A": "1 O at 2.01, 1 O at 2.05, 1 O at 2.09, 1 Zr at 2.61, 1 Zr at 2.88", "height_over_the_clean_slab's_outermost_atom_A": 0.34, "most_displaced_atom_of_the_slab": "O, by 0.97 Å, with its neighbours 1 Cr at 2.01, 1 Zr at 2.10, 1 Zr at 2.13 Å", "adatom's_Bader_charge_e": 0.77, "adatom's_Hirshfeld_moment_muB": 3.77, "cell's_moment_muB": 4.0, "highest_filled_and_lowest_empty_level_at_the_sampled_k_points_from_the_vacuum_eV": {"r²SCAN+rVV10": [-3.78, -2.85], "HSE06+D3(BJ)": [-3.96, -2.45]}, "atoms_around_the_adatom_A": "Cr 0.00 0.00 0.00; O -1.53 1.26 -0.32; O 1.35 1.50 -0.34; O 1.38 -1.06 -1.15; Zr -0.72 -2.00 -1.51; Zr -0.15 2.58 -1.28; Zr 2.52 0.67 -1.80; O 0.82 1.60 -2.82; O -2.66 -1.09 -2.16; Zr -3.14 0.94 -1.62; O 0.62 -3.54 -1.28; O -2.00 -3.38 -0.69; O -1.93 2.48 -2.53; O -0.60 -1.86 -3.55; Zr 2.49 -2.82 -1.75"}, "saddle of the hop in the easiest direction": {"energy_over_the_lowest_site_eV": 0.685, "nearest_neighbours_A": "1 O at 2.53, 1 O at 2.66, 1 Zr at 3.04, 1 Zr at 3.14", "height_over_the_clean_slab's_outermost_atom_A": 1.24, "most_displaced_atom_of_the_slab": "O, by 0.09 Å", "adatom's_Bader_charge_e": 0.22, "adatom's_Hirshfeld_moment_muB": 5.32, "cell's_moment_muB": 6.0, "highest_filled_and_lowest_empty_level_at_the_sampled_k_points_from_the_vacuum_eV": {"r²SCAN+rVV10": [-4.46, -2.87], "HSE06+D3(BJ)": [-4.5, -2.49]}, "adatom's_rough_share_of_the_motion_along_the_path": 0.93, "atoms_around_the_adatom_A": "Cr 0.00 0.00 0.00; O -0.68 -1.27 -2.08; O 0.07 1.06 -2.43; Zr 1.27 -0.77 -2.66; Zr -1.97 0.50 -2.39; O -3.15 -1.07 -1.70; O 0.20 3.53 -1.24; O 3.15 -1.18 -1.81; O -2.56 2.55 -1.78; Zr 1.30 2.73 -2.68; O -0.46 -3.87 -1.24; Zr -1.99 -2.97 -2.14"}, "other site 1": {"energy_over_the_lowest_site_eV": 0.045, "nearest_neighbours_A": "1 O at 2.05, 1 O at 2.39, 1 O at 2.61, 1 Zr at 2.90, 1 Zr at 3.22, 1 Zr at 3.35", "height_over_the_clean_slab's_outermost_atom_A": 0.97, "most_displaced_atom_of_the_slab": "Zr, by 0.10 Å", "adatom's_Bader_charge_e": 0.35, "adatom's_Hirshfeld_moment_muB": 5.03, "cell's_moment_muB": 6.0, "highest_filled_and_lowest_empty_level_at_the_sampled_k_points_from_the_vacuum_eV": {"r²SCAN+rVV10": [-3.81, -3.09]}, "atoms_around_the_adatom_A": "Cr 0.00 0.00 0.00; O 0.72 1.67 -0.95; O 0.58 -0.76 -2.19; O -2.02 0.76 -1.47; Zr -1.47 -1.42 -2.05; Zr 1.86 0.87 -2.47; Zr -0.82 2.64 -1.90; O -0.20 -3.16 -1.98; Zr 1.73 -2.59 -2.38; O 0.16 1.89 -3.47; O 3.69 0.80 -1.43"}, "other site 2": {"energy_over_the_lowest_site_eV": 0.092, "nearest_neighbours_A": "1 O at 2.05, 1 O at 2.43, 1 Zr at 2.93, 1 Zr at 3.20", "height_over_the_clean_slab's_outermost_atom_A": 1.0, "most_displaced_atom_of_the_slab": "O, by 0.15 Å", "adatom's_Bader_charge_e": 0.33, "adatom's_Hirshfeld_moment_muB": 5.07, "cell's_moment_muB": 6.0, "highest_filled_and_lowest_empty_level_at_the_sampled_k_points_from_the_vacuum_eV": {"r²SCAN+rVV10": [-3.75, -2.91]}, "atoms_around_the_adatom_A": "Cr 0.00 0.00 0.00; O -0.80 -1.63 -0.95; O -1.08 0.87 -2.00; Zr 0.92 1.45 -2.37; Zr -2.41 -0.79 -1.94; O 1.30 -0.57 -2.95; O 2.87 1.02 -1.62; Zr 0.30 -2.51 -2.46; O 2.14 -2.58 -1.45; O -0.28 3.24 -2.20; O -3.50 1.10 -1.46; O -1.43 -1.60 -3.48; Zr 3.36 -1.02 -2.16; Zr -2.29 2.67 -2.17"}, "other site 3": {"energy_over_the_lowest_site_eV": 0.168, "nearest_neighbours_A": "1 O at 2.09, 1 O at 2.36, 1 O at 2.87, 1 Zr at 3.01, 1 Zr at 3.08, 1 O at 3.15, 1 Zr at 3.30", "height_over_the_clean_slab's_outermost_atom_A": 0.89, "most_displaced_atom_of_the_slab": "O, by 0.18 Å", "adatom's_Bader_charge_e": 0.36, "adatom's_Hirshfeld_moment_muB": 4.98, "cell's_moment_muB": 6.0, "highest_filled_and_lowest_empty_level_at_the_sampled_k_points_from_the_vacuum_eV": {"r²SCAN+rVV10": [-3.79, -2.86]}, "atoms_around_the_adatom_A": "Cr 0.00 0.00 0.00; O -1.77 -0.69 -0.87; O 1.06 -1.67 -1.29; O 0.29 0.36 -2.83; Zr -0.73 -1.61 -2.43; Zr 2.35 -0.06 -1.99; O 1.85 2.02 -1.55; Zr -0.12 2.38 -2.28; O -2.10 1.81 -1.96; Zr -3.37 0.16 -1.80"}}, "clean_surface": {"band_edges_on_a_Γ_centred_2x2_mesh_from_the_vacuum_eV": {"r²SCAN+rVV10": [-6.85, -2.73], "HSE06+D3(BJ)": [-7.54, -2.34]}, "the_same_at_the_k_points_of_the_adatom's_runs,_which_can_miss_the_edges": {"r²SCAN+rVV10": [-6.85, -2.73], "HSE06+D3(BJ)": [-7.54, -2.34]}}, "free_atom": {"moment_muB": {"r²SCAN+rVV10": 6.0, "rev-vdW-DF2": 6.0, "PBEsol": 6.0, "HSE06+D3(BJ)": 6.0}}, "notes_on_the_results": {"doubts": ["In r²SCAN+rVV10, rev-vdW-DF2, PBEsol and HSE06+D3(BJ) the spin differs between a site and its saddle. The barrier assumes that it changes freely, and a crossing of the two states elsewhere on the path could lie higher."]}, "run_times": ["r²SCAN+rVV10 relaxation of a clean slab (108 atoms): 218 s on 16 vCPUs (AMD EPYC).", "search for sites and paths on the learned potential PET-OMat-S v1.0.0 (109 atoms): 1,642 s on 16 vCPUs (AMD EPYC).", "r²SCAN+rVV10 single points that steer the search in the DFT code, 29 runs (109 atoms): 259 to 1,410 s each on 16 vCPUs (AMD EPYC, AMD EPYC 9755, Intel Xeon, Intel Xeon 6975P-C).", "search for sites and paths on the learned potential PET-OMat-S v1.0.0, corrected to the DFT points so far, 22 runs (109 atoms): 535 to 6,399 s each on 16 vCPUs (AMD EPYC, Intel Xeon).", "r²SCAN+rVV10 points that settle a minimum, and its search for lower states, in the DFT code, 4 runs (109 atoms): 1,348 to 3,930 s each on 16 vCPUs (Intel Xeon).", "r²SCAN+rVV10 points that settle a saddle, and its search for lower states, in the DFT code, 11 runs (109 atoms): 402 to 7,817 s each on 16 vCPUs (AMD EPYC, Intel Xeon).", "r²SCAN+rVV10 points that settle a saddle, and its search for lower states, in the DFT code, 9 runs (109 atoms): 51 to 114 s each on one H100.", "r²SCAN+rVV10 single points that steer the search in the DFT code, 7 runs (109 atoms): 15 to 23 s each on one H100.", "r²SCAN+rVV10 points that settle a minimum, and its search for lower states, in the DFT code, 2 runs (109 atoms): 63 to 107 s each on one H100.", "r²SCAN+rVV10 single point of a clean slab, with the search for lower states, in the DFT code (108 atoms): 150 s on 16 vCPUs (AMD EPYC).", "r²SCAN+rVV10 states of a free atom in the DFT code (1 atoms): 37 s on 8 vCPUs (AMD EPYC).", "r²SCAN+rVV10 single point of a clean slab, for its band edges, in the DFT code (108 atoms): 8 s on one H200.", "r²SCAN+rVV10 single points for the adatom's vibrations in the DFT code, 2 runs (109 atoms): 32 to 33 s each on one H100.", "rev-vdW-DF2 relaxation of a clean slab, 2 runs (108 atoms): 67 to 206 s each on 16 vCPUs (AMD EPYC).", "rev-vdW-DF2 single point of a clean slab, with the search for lower states, in the DFT code (108 atoms): 173 s on 16 vCPUs (AMD EPYC).", "rev-vdW-DF2 states of a free atom in the DFT code (1 atoms): 26 s on 8 vCPUs (AMD EPYC).", "rev-vdW-DF2 points that settle a saddle, and its search for lower states, in the DFT code (109 atoms): 43 s on one H100.", "rev-vdW-DF2 points that settle a minimum, and its search for lower states, in the DFT code, 3 runs (109 atoms): 54 to 61 s each on one H100.", "PBEsol relaxation of a clean slab, 2 runs (108 atoms): 64 to 181 s each on 16 vCPUs (AMD EPYC).", "PBEsol single point of a clean slab, with the search for lower states, in the DFT code (108 atoms): 227 s on 16 vCPUs (Intel Xeon).", "PBEsol states of a free atom in the DFT code (1 atoms): 13 s on 8 vCPUs (AMD EPYC).", "PBEsol points that settle a saddle, and its search for lower states, in the DFT code (109 atoms): 46 s on one H100.", "PBEsol points that settle a minimum, and its search for lower states, in the DFT code, 3 runs (109 atoms): 40 to 61 s each on one H100.", "HSE06+D3(BJ) single point of a clean slab, with the search for lower states, in the DFT code (108 atoms): 49 s on one H200.", "HSE06+D3(BJ) states of a free atom in the DFT code (1 atoms): 27 s on 8 vCPUs (AMD EPYC).", "HSE06+D3(BJ) single point of a clean slab, for its band edges, in the DFT code (108 atoms): 12 s on one H200.", "HSE06+D3(BJ) single points, with the search for lower states, in the DFT code (109 atoms): 122 s on one H100."]}